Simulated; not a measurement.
{"formula": "ScZrN", "space_group": "P3m1", "property": "band gap", "method": {"name": "HSE06, without phonons or spin–orbit coupling", "program": "dft", "known_error": "In our tests HSE06 left no gap in two magnets that are measured to have one of about 1 eV or more."}, "notes": ["The calculation keeps the crystal's symmetry, so it could miss a gap that needs orbitals or charges to order, or atoms to pair.", "The remaining notes are on the crystal's structure and ground state.", "r²SCAN can give a metal moments that are too large, or that the real one lacks, and can choose the wrong order."], "values": {"band_gap_eV": 0.0}, "structure": {"cell": {"a": 3.243, "c": 5.351}, "sites": [["Sc", "1a", 0, 0, 0], ["Zr", "1b", "1/3", "2/3", 0.4634], ["N", "1c", "2/3", "1/3", 0.2241]], "relaxed_in": "r²SCAN", "starting_structure": "a calculated one from the Alexandria database"}, "ground_state": {"method": "r²SCAN", "program": "dft", "energy_above_hull_meV_per_atom": 101, "band_gap_eV": 0.0, "magnetic_order": "ferromagnetic", "kind_of_order_is_decided_in_this_method": false}, "notes_on_the_results": {"notes": ["Neither spin has a gap at the Fermi level in HSE06."]}, "run_times": {"this_property": ["HSE06 single point with band energies (3 atoms, 375 k-points, bands at 5 k-points, spin-polarised): 28 s on 16 vCPUs (AMD EPYC)."]}}